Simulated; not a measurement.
{"formula": "Sc4AsTe4", "space_group": "C2/m", "property": "surface energy and work function", "of": {"face": "(1 0 1)", "termination": "Sc4AsTe4, with Sc4AsTe4 at 2.85 Å beneath it as cut"}, "method": {"name": "r²SCAN+rVV10 on a slab", "program": "dft", "known_error": "In our r²SCAN tests, work functions were 0.2 eV too low on average and up to 0.7 (37 faces of 16 crystals), and five elements' mean surface energies within 21% of measurement; compounds' are untested."}, "notes": ["The surface stress is rough: in our test on one face of a metal, it went from 0.8 to 1.9 N/m with the mesh and the thickness.", "The cut breaks 7.3 Sc–Te (2.87 to 2.93 Å) and 2.4 Sc–As (2.75 Å) bonds per nm², for the two new faces together.", "The slab is bare and stoichiometric. A learned potential (PET-OMat) chose its cut and starting positions, from which r²SCAN+rVV10 relaxed it. A reconstruction may have been missed, and no other thickness was tried.", "The values leave out spin–orbit coupling."], "values": {"surface_energy_J_per_m2": 0.6, "work_function_eV": 4.12, "tensile_surface_stress_averaged_over_directions_N_per_m": 0.9, "outer_atoms_move_out_from_slab_middle_A": {"Sc": {"least": -0.24, "greatest": -0.1}, "Te": {"least": 0.05, "greatest": 0.64}, "As": 0.01}}, "structure": {"cell": {"a": 13.505, "b": 4.038, "c": 9.969, "beta": 120.14}, "sites": [["Sc", "4i", 0.1919, 0, 0.2908], ["Sc", "4i", 0.4101, 0, 0.0918], ["As", "2a", 0, 0, 0], ["Te", "4i", 0.1945, 0, 0.7977], ["Te", "4i", 0.4009, 0, 0.5962]], "relaxed_in": "r²SCAN+rVV10", "starting_structure": "a guess, made by putting other elements into another crystal's structure, and relaxing or resizing it with learned potentials", "slab": {"atoms": 36, "thickness_A": 11.4, "surface_cell": {"a": 4.04, "b": 20.42, "gamma": 90.0}}}, "ground_state": {"method": "r²SCAN+rVV10", "program": "dft", "energy_above_hull_meV_per_atom": 11, "magnetic_order": "none"}, "notes_on_the_results": {"notes": ["Another cut of this face gives 0.7 J/m²."]}, "run_times": {"this_property": ["The learned potential PET-OMat, first guess at the structure, which DFT may not use (9 atoms): 9 s on 4 vCPUs (AMD EPYC).", "The learned potential PET-OMat, screening and relaxations of candidate slabs, 3 runs (at most 112 atoms): from 28 s (1 face) to 2.0 min (18 faces) on 16 vCPUs, summing to 3.0 min.", "r²SCAN+rVV10 relaxation in a fixed cell, 4 runs (cell with vacuum): from 31 s (18 atoms, 81 k-points, 4 steps) to 95 s (36 atoms, 16 k-points, 4 steps) on 16 vCPUs, summing to 3.6 min.", "r²SCAN+rVV10 single point, 7 runs: from 20 s (9 atoms, 828 k-points) to 78 s (9 atoms, 966 k-points) on 16 vCPUs, summing to 4.6 min.", "Together these used 3.0 vCPU-hours.", "These runs were for 4 cuts of its faces together."]}}